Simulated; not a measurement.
{"formula": "SrCaZnAsP", "space_group": "Cmc2_1", "property": "phonon spectrum", "method": {"name": "harmonic phonons by finite displacements in r²SCAN", "program": "The DFT code for the forces and phonopy 4.13 for the interpolation, with our own scripts for the force constants and sums", "known_error": "In our tests of r²SCAN on insulators without moments, the highest optical frequency at Γ, without any longitudinal shift, was typically 1.3% from the measured one (91 crystals) and the entropy at 298 K 1.2% (62), with nine in ten within about 6 and 4%, but one soft polar mode was 30% too low."}, "notes": ["The force constants are from frozen waves at 6 distinct wavevectors, on a superlattice that is at least 8 Å across.", "The LO–TO splitting is from Born charges and ε∞ found by perturbation theory with r²SCAN.", "The optical frequencies at Γ are without the shift of the longitudinal modes.", "On a superlattice under 10 Å across the displacements may be off by 5% or more, since it has few of the long waves on which they rest.", "The sums over the modes are given whether or not the crystal survives to each temperature, and leave out anharmonicity and thermal expansion.", "An instability between the calculated wavevectors could be missed, as could a weak one to a uniform strain.", "The Debye temperature is that of a Debye spectrum with the same mean frequency, and can lie far from the usual one, which rests on the sound waves.", "The dispersion's lines are in the reciprocal axes of the conventional cell, and run from Γ up to the wave that doubles the primitive cell. A point with * is interpolated, which is least sure for the lowest branches, and can make a real mode imaginary. At ζ = 0 the longitudinal modes have their shift for that direction. On a superlattice under 10 Å across, a low mode with * can be off by half or more, as one was in our test of HfVGe.", "Wavevectors q are in the reciprocal axes of the conventional cell. After ≡ comes the shortest equivalent one.", "The remaining notes are on the crystal's structure and ground state.", "The gap in r²SCAN is typically 20 to 30% too narrow, by our tests."], "values": {"has_imaginary_modes": false, "highest_frequency_cm-1": 306, "optical_frequencies_at_gamma_cm-1": [82, 83, 87, 88, 99, 109, 110, 110, 124, 134, 146, 149, 152, 162, 174, 180, 198, 200, 203, 226, 232, 239, 242, 247, 260, 274, 279], "highest_longitudinal_frequency_at_gamma_cm-1": 306, "frequencies_at_zone_boundary_cm-1": {"q = (1, 0, 1/2) ≡ (0, 1, 1/2)": [46, 46, 71, 71, 85, 85, 100, 100, 106, 106, 124, 124, 145, 145, 156, 156, 173, 173, 178, 178, 201, 201, 224, 224, 249, 249, 258, 258, 289, 289], "q = (1, 0, 0) ≡ (0, 1, 0)": [46, 60, 60, 63, 83, 85, 89, 94, 103, 111, 114, 115, 130, 144, 148, 157, 170, 173, 187, 200, 203, 204, 231, 232, 247, 248, 259, 260, 276, 290], "q = (0, 0, 1/2)": [51, 51, 64, 64, 68, 68, 100, 100, 106, 106, 128, 128, 147, 147, 154, 154, 172, 172, 183, 183, 201, 201, 225, 225, 249, 249, 251, 251, 292, 292], "q = (1/2, 1/2, 1/2)": [56, 56, 87, 87, 100, 100, 107, 107, 110, 110, 125, 125, 151, 151, 176, 176, 184, 184, 191, 191, 204, 204, 226, 226, 234, 234, 259, 259, 281, 281], "q = (1/2, 1/2, 0)": [78, 80, 86, 87, 92, 97, 104, 108, 111, 114, 121, 123, 140, 157, 163, 170, 174, 184, 189, 191, 201, 213, 214, 220, 223, 247, 254, 279, 282, 286]}, "dispersion_cm-1": {"(ζ, 0, 0)": {"ζ = 0": [0, 0, 0, 82, 83, 87, 88, 100, 109, 110, 110, 124, 134, 147, 149, 152, 162, 174, 180, 198, 203, 215, 226, 232, 239, 242, 247, 274, 279, 306], "ζ = 1/2*": [77, 82, 86, 89, 90, 96, 101, 108, 113, 114, 121, 128, 135, 158, 163, 170, 173, 185, 190, 190, 201, 213, 214, 220, 223, 248, 253, 279, 282, 286], "ζ = 1": [46, 60, 60, 63, 83, 85, 89, 94, 103, 111, 114, 115, 130, 144, 148, 157, 170, 173, 187, 200, 203, 204, 231, 232, 247, 248, 259, 260, 276, 290]}, "(0, ζ, 0)": {"ζ = 0": [0, 0, 0, 82, 83, 88, 89, 99, 109, 110, 111, 125, 134, 146, 152, 161, 162, 174, 196, 200, 202, 203, 226, 232, 239, 247, 260, 264, 276, 290], "ζ = 1/2*": [28, 33, 47, 73, 80, 91, 91, 93, 105, 110, 114, 128, 130, 145, 147, 159, 164, 174, 193, 200, 202, 203, 228, 232, 244, 247, 260, 262, 276, 290], "ζ = 1": [46, 60, 60, 63, 83, 85, 89, 94, 103, 111, 114, 115, 130, 144, 148, 157, 170, 173, 187, 200, 203, 204, 231, 232, 247, 248, 259, 260, 276, 290]}, "(0, 0, ζ)": {"ζ = 0": [0, 0, 0, 83, 83, 87, 91, 99, 109, 110, 115, 124, 134, 146, 149, 152, 174, 174, 180, 198, 200, 203, 229, 232, 239, 242, 260, 274, 279, 291], "ζ = 1/4*": [32, 36, 41, 76, 78, 82, 88, 101, 107, 109, 119, 127, 137, 147, 152, 160, 167, 175, 176, 198, 200, 203, 228, 231, 238, 240, 257, 264, 287, 292], "ζ = 1/2": [51, 51, 64, 64, 68, 68, 100, 100, 106, 106, 128, 128, 147, 147, 154, 154, 172, 172, 183, 183, 201, 201, 225, 225, 249, 249, 251, 251, 292, 292]}}, "density_of_states": {"bin_width_cm-1": 20, "percent_of_modes": [0, 1, 4, 6, 11, 12, 8, 7, 10, 8, 7, 9, 7, 6, 4, 0]}, "mean_frequency_cm-1": 163, "mean_frequency_by_element_cm-1": {"Sr": 107, "Ca": 195, "Zn": 132, "As": 146, "P": 235}, "debye_temperature_of_the_mean_frequency_K": 313, "widest_gap_cm-1": 0, "zero_point_energy_meV_per_atom": 30.3, "vibrational_free_energy_meV_per_atom": {"50 K": 30, "100 K": 26, "200 K": 6, "298 K": -24, "600 K": -161, "1000 K": -401}, "vibrational_entropy_J_per_K_mol_atoms": {"50 K": 3.6, "100 K": 11.7, "200 K": 25.1, "298 K": 34.3, "600 K": 51.1, "1000 K": 63.8}, "isochoric_heat_capacity_J_per_K_mol_atoms": {"50 K": 7.4, "100 K": 16.1, "200 K": 22.0, "298 K": 23.5, "600 K": 24.6, "1000 K": 24.8}, "isochoric_specific_heat_at_298_K_J_per_g_K": 0.393, "mean_on_site_force_constant_N_per_m": {"Sr": 66, "Ca": 97, "Zn": 78, "As": 106, "P": 105}, "rms_displacement_along_one_axis_at_298_K_Å": {"Sr": 0.107, "Ca": 0.094, "Zn": 0.105, "As": 0.094, "P": 0.086}, "rms_displacement_along_one_axis_at_0_K_Å": {"Sr": 0.046, "Ca": 0.05, "Zn": 0.048, "As": 0.043, "P": 0.051}, "rms_displacement_by_axis_at_298_K_Å": {"Sr": {"a": 0.097, "b": 0.094, "c": 0.128}, "Ca": {"a": 0.092, "b": 0.103, "c": 0.085}, "Zn": {"a": 0.089, "b": 0.107, "c": 0.116}, "As": {"a": 0.081, "b": 0.085, "c": 0.113}, "P": {"a": 0.081, "b": 0.091, "c": 0.085}}}, "structure": {"cell": {"a": 4.223, "b": 16.565, "c": 6.88}, "sites": [["Sr", "4a", 0, 0.1988, 0], ["Ca", "4a", 0, 0.0244, 0.2975], ["Zn", "4a", 0, 0.4095, 0.1443], ["As", "4a", 0, 0.1642, 0.5471], ["P", "4a", 0, 0.443, 0.5058]], "relaxed_in": "r²SCAN", "starting_structure": "a calculated one from the Open Quantum Materials Database"}, "ground_state": {"method": "r²SCAN", "program": "dft", "energy_above_hull_meV_per_atom": 0, "magnetic_order": "none"}, "notes_on_the_results": {"notes": ["The zone's boundary is listed only where a wave doubles the cell. The softest mode there has 49% of its kinetic energy on Sr, 27% on As and 15% on Zn, and moves the atoms mostly along c. Sr moves furthest.", "The spectrum has no gap wider than 6 cm⁻¹."]}, "run_times": {"this_property": ["r²SCAN single point, 21 runs (10 atoms, 128 k-points): 26 to 42 s each on 4 vCPUs (AMD EPYC), summing to 11 min.", "r²SCAN single point, 60 runs (20 atoms, 64 k-points): 16 to 25 s each on 16 vCPUs (AMD EPYC), summing to 20 min.", "r²SCAN DFPT permittivity and Born charges with their ground state (10 atoms, 135 k-points, further k-points of its own for the field's response): 53 s on 16 vCPUs (AMD EPYC).", "phonopy, phonon spectrum and thermal properties from given force constants (10 atoms): 3 s on 4 vCPUs (AMD EPYC).", "phonopy, phonon density of states from given force constants (10 atoms): 2 s on 4 vCPUs (AMD EPYC).", "phonopy, phonon dispersion from given force constants (10 atoms): 1 s on 4 vCPUs (AMD EPYC).", "Together these used 6.2 vCPU-hours."]}}